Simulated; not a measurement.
{"material": "amorphous Zr₄₂Te₅₈ oxide", "family": "optical oxide films and glasses", "design": {"base": "Te", "second": "Zr", "second_percent": 42, "third": null, "third_percent": 0, "fourth": null, "fourth_percent": 0}, "nominal_atomic_percent": {"O": 66.67, "Te": 19.33, "Zr": 14.0}, "method": "One cell of this glass, which learned potentials quenched from the melt and DFT then relaxed. One cell's values scatter about the glass's. Springs kept the hot anions from pairing. So fast a quench leaves more disorder than a real glass has, and the composition may really crystallise or unmix. VASP then calculated the cells in r²SCAN+rVV10 at one k-point, without spin. A cell counts as relaxed if no force is over 0.15 eV/Å. A learned potential proposes how the ions follow a strain or a field, and directions in which it slides are pinned. That can leave one cell's modulus a fifth too high. The moduli are Voigt's averages, an upper bound. Neighbours are counted within 1.32 times the cation's usual distance to its three nearest anions, and their means are over the cations. The mean bond length averages each kind of bond's median. The formation energy is from the elements' crystals and molecules, whose runs had their own cutoff and k-meshes, with no correction. The electrons' responses are plain r²SCAN's. The spectrum is of independent electrons on a finer mesh, with the empty bands raised by HSE06's shift. Tauc's line is fitted where α is 30,000 to 200,000 per cm, and no gap is given where it ends well below the cells' lowest transitions. The index is at 633 nm, from ε∞ in a finite field, with that spectrum's dispersion.", "check_against_measurements": {"summary": "Against measurements on dense films and bulk glasses of oxides and oxynitrides, this method's mean error, and its root-mean-square error in a change, were: density 1% low and 5% (45 cases); Young's modulus 18% low and 21% (29 cases); index 1% high and 3% (34 cases); dielectric constant κ 3% low and 37% (76 cases); Tauc gap 13% low and 23% (31 cases, and 1 with no value). Over amorphous materials of all sorts, they were 1% high and 2% for 50 bond lengths, and 1% high and 13% for 53 coordination numbers. No formation energy or thermal conductivity was compared.", "properties": {"density": {"bar": "met", "least_change_taken_as_resolved": "12%"}, "Young's modulus": {"bar": "missed, with an error in a change of 21% (23% among films), against a bar of 11% and 64% for predicting no change", "least_change_taken_as_resolved": "26%"}, "refractive index": {"bar": "missed, with an error in a change of 4.1% among films, against a bar of 3.5% and 19% for predicting no change", "least_change_taken_as_resolved": "7%"}, "dielectric constant κ": {"bar": "missed, with an error in a change of 37% (45% among films), against a bar of 15% and 90% for predicting no change", "least_change_taken_as_resolved": "57%"}, "Tauc gap": {"bar": "missed, with an error in a change of 23%, against a bar of 9% and 39% for predicting no change", "least_change_taken_as_resolved": "26%"}, "mean bond length": {"bar": "missed, with an error in a change of 2.7% among films, against a bar of 2% and 22% for predicting no change", "least_change_taken_as_resolved": "4%"}, "mean coordination number": {"bar": "missed, with an error in a change of 13% (15% among films), against a bar of 10% and 69% for predicting no change", "least_change_taken_as_resolved": "17%"}}}, "caution": "Some of these results are doubtful; see the notes after them.", "atoms_in_the_cell": {"O": 68, "Te": 20, "Zr": 14}, "density_g_per_cm3": 5.417, "youngs_modulus_gpa": 67.891, "mean_coordination": 4.941, "mean_bond_length_angstrom": 2.059, "formation_energy_ev_per_atom": -2.139, "static_dielectric_constant": 18.226, "refractive_index": 2.171, "tauc_gap_ev": 3.284, "bulk_modulus_gpa": 39.754, "shear_modulus_gpa": 27.93, "electronic_dielectric_constant": 4.43, "hse06_gap_between_levels_at_gamma_ev": 2.507, "failures": [], "structure_from_the_learned_potential": {"cubic_cell_side_angstrom": 11.429, "positions_angstrom": {"O": [[11.217, 3.18, 3.77], [1.102, 6.935, 6.28], [3.088, 9.502, 9.04], [1.22, 10.613, 3.516], [5.775, 9.22, 8.213], [7.307, 5.907, 5.427], [1.09, 7.648, 9.0], [6.471, 0.364, 0.617], [8.017, 7.579, 9.3], [7.848, 8.251, 4.019], [7.507, 5.596, 11.168], [0.989, 10.657, 8.82], [9.487, 4.555, 5.372], [3.688, 4.095, 2.61], [2.403, 10.767, 6.462], [6.106, 1.594, 7.87], [5.212, 3.052, 5.302], [9.974, 6.835, 4.369], [1.275, 1.776, 5.511], [9.087, 8.094, 0.432], [9.183, 5.875, 2.005], [9.027, 10.075, 2.443], [6.218, 5.158, 8.537], [4.019, 6.641, 2.021], [11.24, 8.351, 2.426], [2.294, 3.164, 0.609], [8.565, 3.73, 3.255], [4.109, 9.782, 0.302], [6.822, 10.637, 4.139], [7.682, 0.047, 9.41], [4.31, 6.921, 8.926], [4.453, 5.291, 6.518], [4.574, 3.399, 9.393], [7.327, 3.537, 6.775], [7.495, 1.66, 5.105], [6.799, 9.324, 10.743], [10.713, 0.433, 6.948], [0.093, 4.578, 1.322], [3.507, 2.116, 6.92], [3.546, 1.525, 3.965], [11.057, 3.228, 7.917], [0.674, 4.416, 5.903], [1.146, 5.77, 3.326], [8.057, 8.494, 6.595], [5.56, 7.184, 11.007], [6.161, 2.519, 2.874], [1.625, 6.977, 0.453], [11.42, 2.275, 11.187], [0.275, 9.41, 6.239], [7.654, 10.949, 6.812], [6.311, 5.186, 3.086], [2.418, 1.406, 9.645], [5.822, 3.87, 0.592], [9.032, 3.181, 0.654], [10.335, 0.411, 4.25], [4.729, 11.337, 2.588], [4.815, 11.324, 9.903], [2.238, 8.217, 4.058], [3.459, 5.077, 11.043], [10.912, 0.329, 1.42], [9.807, 9.867, 8.792], [0.832, 4.598, 10.082], [2.085, 0.429, 0.784], [2.298, 4.286, 8.055], [3.515, 7.963, 6.528], [6.978, 7.471, 1.725], [4.955, 11.369, 5.843], [1.099, 9.55, 11.232]], "Te": [[0.395, 7.879, 10.743], [7.485, 7.526, 11.107], [5.052, 6.995, 7.163], [10.59, 4.03, 11.131], [9.433, 0.464, 2.589], [3.878, 0.204, 7.315], [8.257, 9.812, 5.125], [10.735, 0.07, 8.795], [4.638, 2.744, 1.699], [5.574, 6.936, 3.015], [2.197, 6.457, 4.836], [7.858, 1.524, 7.006], [9.019, 6.399, 6.011], [1.53, 9.113, 2.456], [0.533, 4.913, 7.904], [0.966, 1.771, 1.433], [6.28, 1.032, 10.163], [3.103, 2.897, 5.139], [5.64, 10.222, 1.397], [10.987, 2.829, 5.696]], "Zr": [[0.565, 11.121, 5.381], [2.584, 3.373, 9.914], [7.745, 4.397, 1.525], [10.497, 4.979, 3.338], [7.188, 3.896, 4.707], [5.638, 0.86, 4.225], [5.374, 5.205, 10.318], [4.792, 8.818, 9.856], [2.353, 5.248, 1.291], [2.49, 10.996, 10.39], [1.754, 8.786, 7.413], [5.364, 3.671, 7.477], [7.772, 9.517, 8.5], [9.193, 7.966, 2.532]]}}, "structure_relaxed_by_dft": {"cubic_cell_side_angstrom": 11.466, "positions_angstrom": {"O": [[11.165, 3.187, 3.828], [1.052, 6.961, 6.357], [3.142, 9.515, 9.09], [1.253, 10.628, 3.583], [5.798, 9.243, 8.192], [7.391, 5.876, 5.433], [1.122, 7.659, 9.067], [6.546, 0.283, 0.576], [8.114, 7.661, 9.207], [7.774, 8.296, 3.825], [7.705, 5.645, 10.961], [0.984, 10.638, 8.905], [9.842, 4.715, 5.502], [3.716, 3.986, 2.544], [2.388, 10.77, 6.523], [6.136, 1.606, 7.832], [5.071, 3.028, 5.304], [9.891, 6.945, 4.354], [1.229, 1.733, 5.492], [9.263, 8.312, 0.249], [9.559, 6.049, 1.898], [8.983, 10.221, 2.413], [6.279, 5.104, 8.503], [3.518, 6.556, 2.315], [11.299, 8.48, 2.416], [2.28, 3.074, 0.583], [8.448, 4.143, 3.345], [4.211, 9.746, 0.281], [6.672, 10.566, 4.172], [7.734, 0.043, 9.388], [4.413, 6.898, 8.919], [4.455, 5.286, 6.544], [4.669, 3.358, 9.449], [7.264, 3.543, 6.622], [7.384, 1.645, 5.005], [6.88, 9.332, 10.687], [10.803, 0.461, 7.033], [0.175, 4.54, 1.394], [3.428, 2.085, 6.92], [3.474, 1.387, 4.009], [11.17, 3.185, 7.998], [0.883, 4.299, 6.042], [1.02, 5.812, 3.49], [7.961, 8.537, 6.488], [5.71, 7.197, 11.001], [6.088, 2.517, 2.927], [1.6, 6.93, 0.382], [11.307, 2.241, 11.438], [0.233, 9.434, 6.321], [7.712, 11.027, 6.753], [6.165, 5.403, 3.082], [2.439, 1.345, 9.694], [5.995, 4.064, 0.644], [9.032, 3.518, 0.887], [10.314, 0.35, 4.333], [4.788, 11.325, 2.493], [4.881, 11.359, 9.918], [2.129, 8.24, 4.198], [3.576, 5.012, 11.144], [11.044, 0.291, 1.58], [9.843, 9.903, 8.743], [0.9, 4.47, 10.127], [2.088, 0.392, 0.802], [2.424, 4.284, 8.158], [3.474, 7.948, 6.608], [7.389, 7.251, 1.475], [4.934, 11.383, 5.904], [1.159, 9.529, 11.3]], "Te": [[0.388, 7.899, 10.79], [7.667, 7.582, 11.04], [5.05, 7.004, 7.103], [10.575, 4.026, 11.335], [9.517, 0.526, 2.637], [3.84, 0.204, 7.352], [8.182, 9.773, 5.0], [10.786, 0.042, 8.848], [4.807, 2.839, 1.565], [5.113, 7.062, 3.297], [2.143, 6.448, 4.925], [7.828, 1.534, 6.883], [9.068, 6.434, 6.019], [1.577, 9.12, 2.552], [0.628, 4.842, 8.066], [1.038, 1.759, 1.495], [6.355, 0.988, 10.213], [3.017, 2.808, 5.112], [5.736, 10.149, 1.393], [11.046, 2.893, 5.771]], "Zr": [[0.533, 11.126, 5.429], [2.675, 3.322, 9.986], [7.748, 5.047, 1.598], [10.536, 5.048, 3.402], [6.924, 3.972, 4.605], [5.53, 0.795, 4.209], [5.48, 5.248, 10.295], [4.87, 8.797, 9.863], [2.347, 5.243, 1.285], [2.521, 10.974, 10.46], [1.726, 8.781, 7.473], [5.346, 3.649, 7.487], [7.793, 9.586, 8.426], [9.229, 8.082, 2.394]]}}, "notes_on_the_results": {"known_limit": "In the comparison with measurements, five of nine films with much La or Zr had a calculated κ of 1.6 to 1.8 times the measured one, though two of LaLuO₃ had a third too little. So a rise in κ that comes from adding either may not be real. "}, "run_times": ["melt and quench on the learned potential PET-MAD-S 1.6 (with VASP's single points, to correct its pressure), 6 runs (99 to 102 atoms): 6,787 to 9,866 s each on 4 vCPUs (AMD EPYC, Intel Xeon).", "r²SCAN+rVV10 relaxation in VASP, 6 runs (99 to 102 atoms): 490 to 2,222 s each on 16 vCPUs (AMD EPYC, Intel Xeon).", "r²SCAN response to a field in VASP, 4 runs (99 to 102 atoms): 1,245 to 2,551 s each on 16 vCPUs (AMD EPYC, Intel Xeon).", "r²SCAN+rVV10 force constants in VASP, 4 runs (99 to 102 atoms): 446 to 695 s each on 16 vCPUs (AMD EPYC, Intel Xeon).", "r²SCAN+rVV10 elastic constants in VASP, 6 runs (99 to 102 atoms): 725 to 1,595 s each on 16 vCPUs (AMD EPYC, Intel Xeon).", "HSE06 levels in VASP, 4 runs (99 to 102 atoms): 213 to 285 s each on 16 vCPUs (AMD EPYC, Intel Xeon).", "r²SCAN optical spectrum in VASP, 4 runs (99 to 102 atoms): 715 to 1,093 s each on 16 vCPUs (AMD EPYC)."]}